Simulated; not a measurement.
{"formula": "CaYAuS3", "space_group": "Cmcm", "property": "electric field gradients and quadrupole couplings", "method": {"name": "r²SCAN", "program": "dft", "known_error": "These runs use's own PAW data, which differ from the ground state's."}, "notes": ["The gradients are for atoms at rest. Vzz is the tensor's principal value of largest size. A coupling is the size of eQVzz/h, for the isotope's tabulated quadrupole moment Q (Stone, IAEA, INDC(NDS)-0833, 2021). A site's number counts its element's sites in the structure's order.", "Spin–orbit coupling is left out, which can move the gradients at and beside Au. In our tests it moved some heavy elements' by next to nothing, and Bi's in Bi₂Se₃ by over half.", "The remaining notes are on the crystal's structure and ground state.", "The gap in r²SCAN is typically 20 to 30% too narrow, by our tests."], "caution": "Some of these results are doubtful; see the notes after them.", "values": {"sites": {"Ca": {"Vzz_1e21_V_per_m2": 1.36, "asymmetry": 0.92, "isotope": "43Ca", "quadrupole_coupling_size_MHz": 1.34, "highest_NQR_line_MHz": 0.262}, "Y": {"Vzz_1e21_V_per_m2": 4.15, "asymmetry": 0.03}, "Au": {"Vzz_1e21_V_per_m2": 14.7, "asymmetry": 0.78, "Vzz_axis": "along a", "isotope": "197Au", "quadrupole_coupling_size_MHz": 195, "highest_NQR_line_MHz": 107}, "S1": {"Vzz_1e21_V_per_m2": -5.95, "asymmetry": 0.16, "isotope": "33S", "quadrupole_coupling_size_MHz": 9.99, "highest_NQR_line_MHz": 5.02}, "S2": {"Vzz_1e21_V_per_m2": 9.29, "asymmetry": 0.04, "isotope": "33S", "quadrupole_coupling_size_MHz": 15.6, "highest_NQR_line_MHz": 7.8}}}, "structure": {"cell": {"a": 3.908, "b": 12.927, "c": 10.347}, "sites": [["Ca", "4c", 0, 0.2416, 0.25], ["Y", "4a", 0, 0, 0], ["Au", "4c", 0, 0.5287, 0.25], ["S", "4c", 0, 0.9011, 0.25], ["S", "8f", 0, 0.3561, 0.5616]], "relaxed_in": "r²SCAN", "starting_structure": "a calculated one from the Open Quantum Materials Database"}, "ground_state": {"method": "r²SCAN", "program": "dft", "energy_above_hull_meV_per_atom": 138, "magnetic_order": "none"}, "notes_on_the_results": {"notes": ["By Löwdin's projections in the DFT code, Au's d orbitals hold 9.68 electrons, and dxy + dx²−y² − (dxz + dyz)/2 − dz² is −0.02, with z along the axis of Vzz. These counts move charge from anions to cations, so they compare only between sites with like neighbours, and to about 0.03 electron. A positive imbalance makes Vzz more positive, but uneven p orbitals, which aren't counted, often outweigh it.", "The gradient at Au is less sure than the known error says. Those of linear gold(I) were 11 to 38% too small, and those of square-planar gold(III) up to 1.9 mm/s off, most of all where the measured one is near zero.", "Where the asymmetry is near 1, Vzz's sign and axis say little."]}, "run_times": {"this_property": ["r²SCAN single point with electric field gradients (12 atoms, 180 k-points): 39 s on 4 vCPUs (Intel Xeon).", "r²SCAN single point (12 atoms, 180 k-points): 19 s on 4 vCPUs (AMD EPYC).", "Together these used 3.9 vCPU-minutes."]}}